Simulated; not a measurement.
{"formula": "Sr2CrMoO6", "space_group": "P2_1/c", "property": "Bader charges", "method": {"name": "r²SCAN+U (U = 1 eV on Cr and 2.7 eV on Mo), with Bader's analysis of the density", "program": "our DFT code", "known_error": "In our tests on over 100 crystals, our DFT code's and VASP's mean charges of an element differed by 0.01 e in the median, and by about 0.3 e at most, in perchlorates, where our DFT code's match a calculation with all the electrons."}, "notes": ["A Bader charge is not an oxidation state: in a salt it's usually smaller, and in an alloy it also counts how the atoms share the space.", "Our own script averages the atoms' charges, and gives any maximum of the density on a bond between two like atoms of a non-metal or metalloid to those atoms.", "The remaining notes are on the crystal's structure and ground state.", "The gap in r²SCAN+U may be too narrow, but a U on Mo or W can also open a gap in a crystal that is really a metal.", "r²SCAN+U can choose the wrong magnetic order, or give one to a crystal that really has none."], "values": {"mean_charges_e": {"Sr": 1.63, "Cr": 1.9, "Mo": 2.62, "O": -1.3}, "mean_basin_volumes_Å3": {"Sr": 15.5, "Cr": 7.4, "Mo": 9.0, "O": 12.2}}, "structure": {"cell": {"a": 5.544, "b": 5.517, "c": 9.651, "beta": 125.2}, "sites": [["Sr", "4e", 0.2497, 0.0035, 0.7492], ["Cr", "2a", 0, 0, 0], ["Mo", "2d", 0.5, 0, 0.5], ["O", "4e", 0.2148, -0.0007, 0.2489], ["O", "4e", 0.2605, 0.7457, 0.0186], ["O", "4e", 0.2779, 0.2494, 0.0161]], "relaxed_in": "r²SCAN+U (U = 1 eV on Cr and 2.7 eV on Mo)", "starting_structure": "a calculated one from the Alexandria database"}, "ground_state": {"method": "r²SCAN+U", "program": "our DFT code", "energy_above_hull_meV_per_atom": 0, "magnetic_order": "ferrimagnetic"}, "run_times": {"this_property": ["Our DFT code, r²SCAN+U single point with Bader charges (20 atoms, 150 k-points, spin-polarised): 33 s on 16 vCPUs (AMD EPYC)."]}}